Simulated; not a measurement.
{"formula": "Gd3O4Cl", "space_group": "Cmcm", "property": "band gap", "method": {"name": "HSE06, without phonons or spin–orbit coupling", "program": "dft", "known_error": "In our tests on crystals other than halides to which it gave 4 to 6 eV, HSE06 missed 14 measured band gaps by 0.4 eV on average, nearly always too narrow, and 28 edges of absorption by as much, either way."}, "notes": ["HSE06 with spin–orbit coupling isn't set up here for magnets.", "The remaining notes are on the crystal's structure and ground state.", "r²SCAN can choose the wrong magnetic order, or give one to a crystal that really has none."], "values": {"band_gap_eV": 5.44, "gap_type": "direct", "valence_top_at": "Γ", "conduction_bottom_at": "Γ", "least_direct_gap_eV": 5.44, "band_gap_with_spin_orbit_eV": null}, "structure": {"cell": {"a": 4.065, "b": 11.839, "c": 11.799}, "sites": [["Gd", "4c", 0, 0.3746, 0.25], ["Gd", "8f", 0, 0.3235, 0.6006], ["O", "4c", 0, 0.5591, 0.25], ["O", "4c", 0, 0.7977, 0.25], ["O", "8f", 0, 0.2658, 0.0889], ["Cl", "4a", 0, 0, 0]], "relaxed_in": "r²SCAN", "starting_structure": "a calculated one, made by putting other elements into a structure from the Materials Project or the Crystallography Open Database and relaxing it with the learned potential PET-OMat"}, "ground_state": {"method": "r²SCAN", "program": "dft", "energy_above_hull_meV_per_atom": 8, "band_gap_eV": 4.43, "magnetic_order": "antiferromagnetic"}, "run_times": {"this_property": ["HSE06 single point with band energies (16 atoms, 24 k-points, bands at 6 k-points, spin-polarised): 68 s on 16 vCPUs (Intel Xeon)."]}}